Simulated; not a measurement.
{"defect": "N in place of O", "place": "0.7 Å from the electrode's outer plane at interface 1", "stack": "monoclinic ZrO₂(010) between TiN(001) electrodes with 5.5 more O per nm²", "series": ["N in place of O, in a stack of monoclinic ZrO₂(010) between TiN(001) electrodes with 5.5 more O per nm², by its depth", "Impurities in place of O at interface 1, in a stack of monoclinic ZrO₂(010) between TiN(001) electrodes with 5.5 more O per nm², by the element", "N in place of O at the interface, for monoclinic ZrO₂ between electrodes, by the electrode"], "model": "The clean cell has 300 atoms and an area of 108 Å², with sides of 10.7 and 10.8 Å. It repeats the electrode and the oxide with no vacuum, so it's a shorted capacitor with two interfaces, whose outer planes of metal are 22.0 Å apart. The electrode is 5 atomic planes of rock-salt TiN(001). It's strained by +3.3% and −2.3% in the plane, to fit the oxide, which has r²SCAN's lattice. The oxide has 6 O atoms beyond its formula for each interface. From interface 1 to 2, its planes of 8 cations have 14, 16, 16, 16, 16, 16, 16 and 14 O atoms before, between and after them. The learned potential PET-MAD annealed its faces from 2200 K, with springs that kept the electrode whole and the layers from mixing. r²SCAN took the lowest of 3 such stacks, tried 14 local disturbances on it (none of the last round lowered it by over 0.06 eV), and relaxed its atoms and period. It is one model, and a real interface has many structures.", "method": "Plane-wave PAW DFT, with waves that fade out about a cutoff of 510 eV and end at 561, a shifted 2×2×1 k-mesh and 0.2 eV of Gaussian smearing, extrapolated to none. The meta-GGA r²SCAN relaxed all the atoms. The screened hybrid HSE06, the meta-GGA LAK and the GGA PBEsol are single points on its structures. Each functional's last run had a search for lower electronic states, and a free spin unless a note says otherwise. A hybrid gives the oxide the widest gap of these, and is the least suited to the metal. The learned potential PET-MAD relaxed 14 starts at this site. r²SCAN relaxed 3 of the resulting forms. Before r²SCAN's lowest form was chosen, another learned potential relaxed 64 distortions of the best so far, and r²SCAN relaxed 3 of the new forms that it gave. The lattice is the clean stack's. Every formation energy includes r²SCAN's step to a 4×4×1 mesh, which is +0.12 eV. The oxide's band edges are its bulk's in the same functional, lined up by the potential at its inner atoms. The cell is neutral, so any charge on the defect comes from the electrodes, whose Fermi level sets it. Every value is for this cell's 9.2 × 10¹³ defects per cm², with no correction to a lone defect. Inside the oxide that density favours smaller charges, lowers a positive defect's levels and raises a negative one's. No value has vibrations or temperature.", "known_errors": "Against 10 measured barriers for electrons, in stacks with stoichiometric interfaces, HSE06 was 1.34 eV off on average (42% of their size), mostly too low. That failed our check, as it did no better between like cases than predicting no change. Against 8 measured barriers for electrons, in stacks with oxidised interfaces, HSE06 was 0.80 eV off on average (25% of their size), mostly too low. That failed our check, as it did no better between like cases than predicting no change. A defect's shift of the barrier had the measured sign in 9 of 9 cases in HSE06, as a median over sites, though 7 of those medians were under 0.1 eV. No formation energy or size of a shift was checked. Where this model's barriers differ from a real gate's, a defect inside the oxide can take another charge there, and its energy differs by about its charge times that. In r²SCAN, doubling the cell's area (at one k-point) lowered the formation energies of charged defects inside the oxide by 0.07 to 0.21 eV in HfO₂ (four cases, averaging 3.5% of their mean size) and by 0.4 to 0.5 eV in SiO₂ (three, 23%). It moved two in amorphous Al₂O₃ by −0.1 and +0.7 eV, the second of which had rebuilt the small cell's glass, and two at an interface by up to 0.06 eV. A harder search, from other random starts, agreed within 0.02 eV in 22 of 23 sampled cases, and lowered one O vacancy in a glass by 1.4 eV (23%). Both used only PET-MAD. Further starts from another learned potential lowered 5 of 50 cases by over 0.1 eV, by a median of 0.4 eV (19%) and up to 4.8, and the method says whether this case had those. No search annealed, so a lower form can still be missed, above all in a glass.", "notes": ["In r²SCAN O294 has left its site, 1.6 Å from the electrode's outer plane at interface 1, for a place 1.8 Å away and 2.0 Å from the electrode's outer plane at interface 1. So the values are of the defect together with that rearrangement.", "In r²SCAN the bonding also changed over 5 Å from the defect (O121–Zr131 and Zr131–O147), which is particular to this model, and the bands' shifts include that dipole. Atoms there moved by up to 1.1 Å, so in another cell the energy could differ by half an eV or more."], "conventions": "A formation energy exchanges atoms with N₂ molecules and O₂ molecules. Edges and peaks count from the Fermi level, and the near atoms' places from the defect, with z rising through the oxide from interface 1 to 2. The barrier runs from the Fermi level to the oxide's conduction edge. The bands' shift fades towards a far electrode because the two are shorted. The barrier's shift follows that of the bands back to the nearer interface, and a positive one raises the electrode's effective work function.", "the_site_in_the_clean_stack_in_r²SCAN": [{"atom": "O124", "bonds_angstrom": ["Ti 1.91", "Zr 2.08", "Zr 2.36"], "bader_charge": -1.25}], "electron_barrier_of_the_clean_interface_eV": {"HSE06": 1.68, "LAK": 1.42, "r²SCAN": 1.39, "PBEsol": 1.18}, "agreement_of_the_functionals": {"formation_energy": "the same sign in all, with a spread of 0.80 eV, or 25% of its mean size", "shift_of_the_barrier": "within 0.02 eV of zero in some, with a spread of 0.01 eV"}, "relaxed_structure": {"r²SCAN": {"bonds_angstrom": {"N301": {"N102": 1.36, "Ti105": 2.0, "Ti118": 2.03, "Zr130": 2.35}}, "new_bonds_between_host_atoms_angstrom": {"Ti118–O125": 2.12, "O121–Zr131": 2.21, "O123–Zr136": 2.41, "Zr133–O289": 2.4, "Zr136–O294": 2.19}, "broken_bonds_angstrom": {"N75–Ti105": 2.93, "N88–Ti118": 3.13, "N101–Ti105": 2.77, "N102–Ti105": 2.97, "N102–Ti118": 2.97, "Ti103–O294": 3.68, "N116–Ti118": 3.08, "Ti119–O291": 3.23, "O123–Zr135": 3.32, "Zr131–O147": 3.44, "Zr133–O292": 3.68}, "largest_move_of_a_host_atom_angstrom": {"within 5 Å": 1.77, "beyond": 1.11}, "near_atoms_angstrom": {"N301": [0.0, 0.0, 0.0], "N102": [0.45, -0.87, -0.94], "Ti105": [0.37, 1.97, -0.04], "Ti118": [-1.96, 0.52, 0.09], "O289": [-0.72, 1.64, 1.51], "Zr130": [0.77, 0.13, 2.21], "O293": [2.23, -1.09, 1.19], "Ti113": [2.47, -1.05, -0.72], "O291": [-2.28, -0.48, 1.6], "N106": [-1.52, 2.2, -0.92], "O126": [1.8, 1.82, 1.22], "Ti114": [-0.06, -2.82, -0.74], "Ti87": [0.29, -0.57, -2.95], "N101": [2.8, 0.99, -0.96], "O294": [-0.24, -2.87, 1.23], "N116": [-2.06, -2.4, -0.88], "N75": [0.61, 1.52, -2.93]}}}, "other_minima_without_the_electronic_search": {"r²SCAN": [{"eV_higher": 0.33, "bonded_to": "two Ti, one N and one Zr"}, {"eV_higher": 0.47, "bonded_to": "three Ti and one N"}, {"eV_higher": 1.59, "bonded_to": "two Zr, one O and one Ti"}]}, "electrons": {"HSE06": {"oxide_edges_nearest_the_defect_in_the_clean_stack_eV": {"valence": -3.53, "conduction": 1.68}, "bader_electrons_gained_by_the_electrode": 0.14, "bader_charges": {"N301": -1.0, "N102": -1.05, "Ti105": 2.17, "Ti118": 2.19, "Zr130": 2.69}, "their_changes_from_the_clean_stack": {"N102": 0.61, "Ti105": 0.03, "Ti118": -0.01, "Zr130": -0.03}, "spin_on_the_near_atoms_muB": 0.0, "shift_of_the_oxide's_bands_eV_by_distance_from_that_interface": {"4 Å": 0.04, "8 Å": 0.01, "11 Å": 0.0, "14 Å": -0.01, "18 Å": -0.01}}, "LAK": {"oxide_edges_nearest_the_defect_in_the_clean_stack_eV": {"valence": -2.86, "conduction": 1.42}, "bader_electrons_gained_by_the_electrode": 0.11, "bader_charges": {"N301": -1.0, "N102": -1.04, "Ti105": 2.15, "Ti118": 2.18, "Zr130": 2.67}, "their_changes_from_the_clean_stack": {"N102": 0.63, "Ti105": 0.02, "Ti118": -0.01, "Zr130": -0.03}, "spin_on_the_near_atoms_muB": 0.0, "shift_of_the_oxide's_bands_eV_by_distance_from_that_interface": {"4 Å": 0.03, "8 Å": 0.0, "11 Å": 0.0, "14 Å": -0.01, "18 Å": -0.01}}, "r²SCAN": {"oxide_edges_nearest_the_defect_in_the_clean_stack_eV": {"valence": -2.76, "conduction": 1.39}, "bader_electrons_gained_by_the_electrode": 0.12, "bader_charges": {"N301": -0.96, "N102": -1.0, "Ti105": 2.09, "Ti118": 2.12, "Zr130": 2.64}, "their_changes_from_the_clean_stack": {"N102": 0.61, "Ti105": 0.02, "Ti118": -0.01, "Zr130": -0.03}, "spin_on_the_near_atoms_muB": 0.0, "shift_of_the_oxide's_bands_eV_by_distance_from_that_interface": {"4 Å": 0.04, "8 Å": 0.0, "11 Å": 0.0, "14 Å": -0.01, "18 Å": -0.01}}, "PBEsol": {"oxide_edges_nearest_the_defect_in_the_clean_stack_eV": {"valence": -2.41, "conduction": 1.18}, "bader_electrons_gained_by_the_electrode": 0.13, "bader_charges": {"N301": -0.91, "N102": -0.95, "Ti105": 1.98, "Ti118": 2.01, "Zr130": 2.52}, "their_changes_from_the_clean_stack": {"N102": 0.57, "Ti105": 0.02, "Ti118": -0.01, "Zr130": -0.03}, "spin_on_the_near_atoms_muB": 0.0, "shift_of_the_oxide's_bands_eV_by_distance_from_that_interface": {"4 Å": 0.03, "8 Å": 0.0, "11 Å": 0.0, "14 Å": -0.01, "18 Å": -0.01}}}, "run_times": ["search of the defect's forms with the learned potential PET-MAD (300 atoms): 597 s on 16 vCPUs (AMD EPYC).", "relaxation with r²SCAN, 8 runs (300 atoms): 106 to 740 s each on 16 vCPUs (AMD EPYC, Intel Xeon).", "single point with r²SCAN, 4 runs (300 atoms): 220 to 1,115 s each on 32 vCPUs (AMD EPYC).", "relaxations with a learned potential, and not DFT (300 atoms): 11 s on one shared H100.", "single point with HSE06 (300 atoms): 459 s on one H200.", "single point with HSE06 (300 atoms): 297 s on one H100.", "single point with LAK, 2 runs (300 atoms): 577 to 1,185 s each on 32 vCPUs (AMD EPYC).", "single point with PBEsol, 2 runs (300 atoms): 418 to 688 s each on 32 vCPUs (AMD EPYC)."]}